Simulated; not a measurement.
{"formula": "Cs2ZnGe3Te8", "space_group": "P2_12_12_1", "property": "relaxed structure and ground state", "method": {"name": "BLYP", "program": "dft", "in_general": "The crystal is relaxed with density functional theory in a plane-wave PAW code, using BLYP, a GGA functional, with spin. DFT starts from a learned potential's guess (PET-MAD or PET-OMat) where that lies near the starting structure, and from the starting structure too where the guess goes far. A few collinear magnetic orders are tried wherever a moment survives, and the relaxation keeps the starting symmetry unless such an order lowers it. All this is at 0 K, for perfectly ordered crystals, without zero-point energy, spin–orbit coupling, a Hubbard U or long-range dispersion forces.", "caveats": ["Spin–orbit coupling, which is left out, may narrow or close this gap. In our tests on 257 tellurides, pooled over methods from PBE and r²SCAN to hybrids and G₀W₀, it took 0.2 eV off the gap in the median, and up to 0.6."]}, "structure": {"cell": {"a": 8.582, "b": 16.681, "c": 19.321}, "sites": [["Cs", "4a", 0.2491, 0.086, 0.4571], ["Cs", "4a", 0.2476, 0.7771, 0.3446], ["Zn", "4a", 0.0126, 0.0193, 0.1613], ["Ge", "4a", 0.0061, 0.4953, 0.8361], ["Ge", "4a", 0.239, 0.5564, 0.5176], ["Ge", "4a", 0.2314, 0.5638, 0.1664], ["Te", "4a", 0, 0.8995, 0.5504], ["Te", "4a", -0.0022, 0.8918, 0.772], ["Te", "4a", 0.0149, 0.122, 0.2722], ["Te", "4a", 0.0169, 0.1085, 0.0413], ["Te", "4a", 0.2467, 0.3943, 0.532], ["Te", "4a", 0.2383, 0.4146, 0.3338], ["Te", "4a", 0.2423, 0.0883, 0.665], ["Te", "4a", 0.2346, 0.4021, 0.1533]], "relaxed_in": "BLYP", "starting_structure": "a measured one from the Crystallography Open Database", "before_relaxation": {"space_group": "P2_12_12_1", "cell": {"a": 8.134, "b": 13.114, "c": 18.826}, "sites": [["Cs", "4a", 0.2474, 0.1158, 0.4498], ["Cs", "4a", 0.2467, 0.8198, 0.3487], ["Zn", "4a", 0.0118, 0.0002, 0.1543], ["Ge", "4a", 0.004, 0.5141, 0.847], ["Ge", "4a", 0.2366, 0.57, 0.517], ["Ge", "4a", 0.2428, 0.5558, 0.1761], ["Te", "4a", 0.0087, 0.8841, 0.5472], ["Te", "4a", 0.0134, 0.8905, 0.7621], ["Te", "4a", 0.0201, 0.1203, 0.268], ["Te", "4a", 0.0296, 0.1245, 0.0426], ["Te", "4a", 0.2394, 0.3754, 0.5457], ["Te", "4a", 0.2402, 0.3736, 0.3427], ["Te", "4a", 0.2434, 0.1342, 0.6518], ["Te", "4a", 0.2457, 0.3614, 0.1473]]}}, "values": {"volume_Å3_per_atom": 49.39, "density_g_per_cm3": 3.77, "formation_energy_eV_per_atom": -0.471, "band_gap_eV": 0.54, "least_direct_gap_eV": 0.54, "magnetic_order": "none"}, "measured": ["The calculation began from the structure of COD 4001808 (Morris et al., Chemistry of Materials, 2013, doi:10.1021/cm401817r)."], "notes_on_the_results": {"notes": ["Relaxed Cs₂ZnGe₃Te₈: space group P2_12_12_1, 56 atoms in the primitive cell, 49.39 Å³ per atom, 3.77 g/cm³", "Neighbours: Cs1 has 7 Te at 4.02 to 4.33 Å. Cs2 has 9 Te at 4.11 to 4.95 Å and 1 Zn at 4.85 Å [3 more Te at 5.88 to 6.05 Å]. Zn has 4 Te (1 at 2.74, 1 at 2.76 and 2 at 2.77 Å) [ZnTe₄ tetrahedron, angles 100 to 112°]. Ge1, Ge2 and Ge3 have 4 Te at 2.61 to 2.72 Å [GeTe₄ tetrahedron, angles 99 to 115°]. Te1, Te2 and Te5 have 2 Ge at 2.68 to 2.72 Å (81 to 103° apart) and 2 Cs at 4.18 to 4.33 Å. Te3 and Te7 have 1 Ge at 2.61 to 2.64 Å, 1 Zn at 2.74 to 2.77 Å (Ge–Te–Zn 97 to 103°) and 2 Cs at 4.02 to 4.14 Å. Te4 has 1 Ge at 2.62 Å, 1 Zn at 2.76 Å (Ge–Te–Zn 100°) and 3 Cs (1 at 4.15, 1 at 4.23 and 1 at 4.71 Å). Te6 has 1 Ge at 2.66 Å and 1 Zn at 2.77 Å (Ge–Te–Zn 106°). Te8 has 2 Ge at 2.71 and 2.72 Å (81° apart) and 2 Cs at 4.63 and 4.91 Å. The shortest Ge–Ge distance is 3.51 Å.", "DFT ends in this structure from a learned potential's guess, which lay near the starting structure.", "Formation energy: −0.471 eV per atom, from bcc Cs (space group Im-3m), hcp Zn (space group P6_3/mmc), Ge (space group Fd-3m) and trigonal Te (space group P3_121).", "Magnetism: no moments survive from a start with parallel spins.", "Band gap (BLYP): 0.54 eV, direct, at Γ. Spin–orbit coupling, which is left out, may narrow or close this gap. In our tests on 257 tellurides, pooled over methods from PBE and r²SCAN to hybrids and G₀W₀, it took 0.2 eV off the gap in the median, and up to 0.6."]}, "run_times": {"this_calculation": ["The learned potential PET-MAD, first guess at the structure, which DFT may not use (56 atoms): 23 s on 4 vCPUs (AMD EPYC).", "BLYP single point, 2 runs (56 atoms): 60 s (6 k-points, spin-polarised) and 69 s (32 k-points) on 16 vCPUs.", "BLYP relaxation, 3 runs (56 atoms): from 1.8 min (8 k-points, 6 steps) to 4.0 min (12 k-points, 15 steps) on 16 vCPUs, summing to 8.5 min.", "BLYP single point with band energies, 3 runs (56 atoms, 8 k-points): from 1.8 min (bands at 11 k-points) to 7.6 min (bands at 48 k-points) on 16 vCPUs, summing to 13 min.", "Together these used 6.3 vCPU-hours."]}}